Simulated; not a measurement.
{"formula": "SrCaAg2P2", "space_group": "P-3m1", "property": "relaxed structure and formation energy", "method": {"name": "r²SCAN", "program": "dft", "known_error": "On compounds other than oxides and halides in our tests, it missed measured formation enthalpies by 0.06 eV per atom and volumes by 1.6% on average. Its competing phases and elements may have used any of our builds. Put on one zero, their energies agreed within 0.13 meV per atom in nine of ten, but about one magnetic run in fifty ended in another state."}, "notes": ["A learned potential took the relaxation's first steps, and DFT finished it. No distortion of lower symmetry was looked for, except any that an order of spins or orbitals brings, so the crystal may be unstable against one.", "The hull is built from a list of measured and predicted phases of these elements, in the same method. Most of those were relaxed by a learned potential and then loosely by DFT, which in a few left the potential's cell as it was.", "In our tests the cohesive energies of 22 transition metals missed by 0.4 eV per atom on average, and a compound carries its elements' errors in proportion.", "The formation energy is relative to fcc Sr (ferromagnetic in r²SCAN, unlike the real metal; the moments lower that metal by about 8 meV per Sr atom), fcc Ca, fcc Ag and black P (measured enthalpies usually start from red P or else from white P, which lies higher).", "Our list of phases has no other structure of this formula, so none was compared."], "caution": "Some of these results are doubtful; see the notes after them.", "values": {"formation_energy_eV_per_atom": -0.872, "energy_above_hull_meV_per_atom": 11, "cohesive_energy_eV_per_atom": 3.6, "band_gap_eV": 0.54, "gap_is_direct": false, "least_direct_gap_eV": 0.6, "density_g_per_cm3": 5.09, "volume_Å3_per_atom": 22.03, "magnetic_order": "none", "dimensions_of_bonding": 3, "is_polar": false, "nearest_neighbours_Å": {"Ag–P": 2.52, "Ca–Ag": 3.13, "Sr–P": 3.27}, "neighbours": {"Sr": "6 P at 3.27 Å [SrP₆ octahedron, angles 84 to 96°]", "Ca": "6 Ag at 3.13 Å and 6 P at 3.17 Å [CaP₆ octahedron]", "Ag": "3 P at 2.52 Å and 3 Ca at 3.13 Å [AgP₃ trigonal plane]", "P": "3 Ag at 2.52 Å, 3 Ca at 3.17 Å and 3 Sr at 3.27 Å"}, "shortest_distances_of_other_pairs_Å": {"Sr–Ag": 3.31}, "lowest_mixture_of_other_formulas": [{"formula": "CaAgP", "space_group": "P-62m", "share_of_atoms": 0.5, "formation_energy_eV_per_atom": -0.876, "structure_is_from": "the Materials Project"}, {"formula": "SrAgP", "space_group": "P6_3/mmc", "share_of_atoms": 0.5, "formation_energy_eV_per_atom": -0.89, "structure_is_from": "the Materials Project"}], "energy_above_that_mixture_meV_per_atom": 11}, "structure": {"cell": {"a": 4.366, "c": 8.008}, "sites": [["Sr", "1a", 0, 0, 0], ["Ca", "1b", 0, 0, 0.5], ["Ag", "2d", "1/3", "2/3", 0.2678], ["P", "2d", "1/3", "2/3", 0.7399]], "relaxed_in": "r²SCAN", "before_relaxation": {"source": "a calculated one from the Open Quantum Materials Database", "space_group": "P-3m1", "cell": {"a": 4.39, "c": 8.05}, "sites": [["Sr", "1a", 0, 0, 0], ["Ca", "1b", 0, 0, 0.5], ["Ag", "2d", "1/3", "2/3", 0.2662], ["P", "2d", "1/3", "2/3", 0.7408]]}}, "notes_on_the_results": {"notes": ["With a gap as narrow as this crystal's, r²SCAN can put the wrong valley lowest, as it does in Ge.", "Through its 6 P, Sr shares faces with 2 Ca, edges with 6 Sr and 6 Ag, and corners with 12 Ca and 6 Ag. Through its 6 P, Ca shares faces with 2 Sr, edges with 6 Ca and 6 Ag, and corners with 12 Sr and 6 Ag. Through its 3 P, Ag shares edges with 3 Sr and 3 Ca, and corners with 3 Sr, 3 Ca and 6 Ag (Ag–P–Ag 120°).", "No moments survive from a start with parallel spins.", "The band gap is indirect, from Γ to M. The least direct gap lies at Γ.", "At its size, the gap in r²SCAN is typically 20 to 40% too narrow, by our tests, and can be under half the real one."]}, "run_times": {"relaxation_and_ground_state": ["The learned potential PET-MAD, first guess at the structure, which DFT may not use (6 atoms): 12 s on 4 vCPUs (AMD EPYC).", "r²SCAN single point, 3 runs (6 atoms): from 11 s (375 k-points) to 16 s (576 k-points) on 4 vCPUs (AMD EPYC), summing to 39 s.", "r²SCAN relaxation (6 atoms, 196 k-points, 4 steps): 17 s on 4 vCPUs (AMD EPYC).", "r²SCAN single point with band energies, 3 runs (6 atoms, 196 k-points): from 7 s (bands at 12 k-points) to 20 s (bands at 132 k-points) on 4 vCPUs (AMD EPYC), summing to 39 s.", "Together these used 7.1 vCPU-minutes."]}}